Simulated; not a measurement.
{"formula": "CaBi2O4", "space_group": "Cm", "property": "orbital make-up of the electronic states", "method": {"name": "r²SCAN, with Löwdin's projections of the states", "program": "our DFT code", "known_error": "In our tests on 61 crystals, our DFT code and VASP agreed within 0.05 eV on a centre and 1 point on a share nine times in ten, but another choice of orbitals often changes a share by 10 to 60% of itself, and typically moves a centre by 0.1 eV, or by 0.3 for an early metal's d and 0.7 for a metal's p."}, "notes": ["Our DFT code projects the states on free atoms' orbitals, made orthogonal by Löwdin's method, and our own script averages over energy, so counts and shares are approximate.", "A shell's centre is the mean energy of the middle 80% of its filled states, over all its element's atoms, and its marks are the means around their 10% and 90% points. Its count includes its share of the bonds, so a formally empty shell has one too.", "What a shell has below the lowest energy that is counted, as in the 2s bands of N, O and F, is left out, so its count can be short.", "Energies are from the valence-band top, and states are counted down to −12 eV, or −17 for Bi 6s. A shell may have gaps between its marks, so its centre is a mean and needn't be a level. Weight in a distant band can pull a mark far out, and the centre too.", "The shares of the highest filled and the lowest empty state are means over any states that are degenerate with them. Those within 0.3 eV can differ, since a flatter band nearby can outweigh that state.", "The rest of the states lies in shells that aren't named, such as most elements' outer s, or in no orbital, as between the atoms. Most metals' empty p shells aren't projected on, so their neighbours' counts and shares take in part of that weight.", "The empty d shell of Ca is projected on for the shares, and not for the counts.", "The d shell of Ca is wide enough to take in part of the neighbours' states, so its weight in the filled states can be too high.", "These states are calculated without spin–orbit coupling, which would split Bi 6p.", "The remaining notes are on the crystal's structure and ground state.", "With spin–orbit coupling a gap in r²SCAN is usually too narrow, so it needn't be nearer the real one than the gap without."], "caution": "The crystal's structure or ground state is in some doubt; see the notes after the results.", "structure": {"cell": {"a": 12.288, "b": 6.74, "c": 17.427, "beta": 92.83}, "sites": [["Ca", "2a", 0, 0, 0], ["Ca", "2a", -0.0127, 0, 0.3707], ["Ca", "2a", 0.1755, 0, 0.8436], ["Ca", "2a", 0.3401, 0, 0.6737], ["Ca", "2a", 0.5052, 0, 0.5144], ["Ca", "2a", 0.8277, 0, 0.1608], ["Bi", "2a", 0.2984, 0, 0.2966], ["Bi", "2a", 0.3244, 0, 0.0483], ["Bi", "2a", 0.6772, 0, 0.9612], ["Bi", "2a", 0.6387, 0, 0.3462], ["Bi", "2a", 0.676, 0, 0.7183], ["Bi", "2a", 1.0113, 0, 0.6356], ["Bi", "4b", 0.0723, 0.2524, 0.1691], ["Bi", "4b", 0.2569, 0.2536, 0.5084], ["Bi", "4b", 0.4246, 0.243, 0.8371], ["O", "2a", 0.0007, 0, 0.2377], ["O", "2a", -0.002, 0, 0.7685], ["O", "2a", 0.1198, 0, 0.1031], ["O", "2a", 0.1915, 0, 0.5788], ["O", "2a", 0.3348, 0, 0.9257], ["O", "2a", 0.335, 0, 0.455], ["O", "2a", 0.5041, 0, 0.7419], ["O", "2a", 0.4627, 0, 0.2767], ["O", "2a", 0.6593, 0, 0.5942], ["O", "2a", 0.6619, 0, 0.0835], ["O", "2a", 0.8113, 0, 0.4064], ["O", "2a", 0.8673, 0, 0.9017], ["O", "4b", 0.0872, 0.2392, 0.9225], ["O", "4b", 0.0871, 0.2736, 0.4233], ["O", "4b", 0.2468, 0.2408, 0.2239], ["O", "4b", 0.2672, 0.2182, 0.7621], ["O", "4b", 0.4154, 0.256, 0.5888], ["O", "4b", 0.4202, 0.2586, 0.0796]], "relaxed_in": "r²SCAN", "starting_structure": "a calculated one from the Materials Project"}, "values": {"filled_shells": {"Bi 6s": {"electrons_per_atom": 1.7, "centre_eV": -8.9, "lower_mark_eV": -10.9, "upper_mark_eV": -1.1}, "Bi 6p": {"electrons_per_atom": 1.4, "centre_eV": -4.18, "lower_mark_eV": -5.3, "upper_mark_eV": -2.2}, "O 2p": {"electrons_per_atom": 5.1, "centre_eV": -3.0, "lower_mark_eV": -5.4, "upper_mark_eV": -1.3}}, "shares_within_0.3_eV_of_the_valence_band_top_percent": {"O 2p": 71, "Bi 6s": 20, "Bi 6p": 3, "Ca 3d": 3, "the rest": 3}, "shares_within_0.3_eV_of_the_conduction_band_bottom_percent": {"Bi 6p": 64, "O 2p": 16, "Ca 3d": 3, "Bi 6s": 2, "the rest": 16}, "shares_of_the_highest_filled_state_percent": {"O 2p": 72, "Bi 6s": 20, "Bi 6p": 3, "Ca 3d": 2, "the rest": 3}, "shares_of_the_lowest_empty_state_percent": {"Bi 6p": 69, "O 2p": 11, "Ca 3d": 2, "Bi 6s": 1, "the rest": 17}}, "ground_state": {"method": "r²SCAN", "program": "our DFT code", "energy_above_hull_meV_per_atom": 112, "magnetic_order": "none"}, "notes_on_the_results": {"notes": ["The remaining notes are on the crystal's structure and ground state.", "The crystal's relaxation moved far from the starting structure.", "The crystal lies 112 meV per atom above another structure of this formula, one from the Materials Project in space group C2/c.", "The ground state's band edges weren't searched for again with spin–orbit coupling, so its gap with that may be too wide.", "Without spin–orbit coupling, a wide gap in r²SCAN of an oxide of Bi is typically within about 10% of the measured edge of absorption."]}, "run_times": {"this_property": ["Our DFT code, r²SCAN single point with density of states, 2 runs (42 atoms, 75 k-points, 400-point k-mesh for the density of states): 5.7 to 7.2 min each on 16 vCPUs (AMD EPYC).", "Of these, the runs added for the analysis of the shells (methods run: r²SCAN) used 1.9 vCPU-hours.", "Of these, the runs added for the analysis of the band edges (methods run: r²SCAN) used 91 vCPU-minutes.", "A calculation may also rest on runs that weren't added for it."]}}